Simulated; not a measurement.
{"formula": "Hf4AuC2", "space_group": "Cmcm", "property": "Bader charges", "method": {"name": "r²SCAN, with Bader's analysis of the density", "program": "our DFT code", "known_error": "In our tests on over 100 crystals, our DFT code's and VASP's mean charges of an element differed by 0.01 e in the median, and by about 0.3 e at most, in perchlorates, where our DFT code's match a calculation with all the electrons."}, "notes": ["Sites are numbered by element in the order of the structure's list, and are given only where an element's atoms differ by 0.05 e or more.", "A Bader charge is not an oxidation state: in a salt it's usually smaller, and in an alloy it also counts how the atoms share the space.", "Our own script averages the atoms' charges, and gives any maximum of the density on a bond between two like atoms of a non-metal or metalloid to those atoms.", "Electrons between the atoms, as in an electride, count as an atom's unless the density has a maximum there.", "The values leave out spin–orbit coupling."], "structure": {"cell": {"a": 3.358, "b": 11.298, "c": 11.875}, "sites": [["Hf", "4a", 0, 0, 0], ["Hf", "4c", 0, 0.4203, 0.25], ["Hf", "8f", 0, 0.2619, 0.6066], ["Au", "4c", 0, 0.1096, 0.25], ["C", "8f", 0, 0.3643, 0.058]], "relaxed_in": "r²SCAN", "starting_structure": "a calculated one from the Alexandria database"}, "values": {"mean_charges_e": {"Hf": 1.67, "Au": -2.19, "C": -2.25}, "charges_of_unlike_sites_e": {"Hf1": 1.9, "Hf2": 1.34, "Hf3": 1.72}, "mean_basin_volumes_Å3": {"Hf": 13.8, "Au": 27.5, "C": 15.0}}, "ground_state": {"method": "r²SCAN", "program": "our DFT code", "energy_above_hull_meV_per_atom": 41, "magnetic_order": "none"}, "run_times": {"this_property": ["Our DFT code, r²SCAN single point with Bader charges (14 atoms, 450 k-points): 21 s on 16 vCPUs (AMD EPYC)."]}}